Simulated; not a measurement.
{"formula": "Ca4Pd2Pt", "space_group": "R-3m", "property": "Bader charges", "method": {"name": "r²SCAN, with Bader's analysis of the density", "program": "our DFT code", "known_error": "In our tests on over 100 crystals, our DFT code's and VASP's mean charges of an element differed by 0.01 e in the median, and by about 0.3 e at most, in perchlorates, where our DFT code's match a calculation with all the electrons."}, "notes": ["A Bader charge is not an oxidation state: in a salt it's usually smaller, and in an alloy it also counts how the atoms share the space.", "Our own script averages the atoms' charges, and gives any maximum of the density on a bond between two like atoms of a non-metal or metalloid to those atoms.", "Electrons between the atoms, as in an electride, count as an atom's unless the density has a maximum there.", "The values leave out spin–orbit coupling."], "values": {"mean_charges_e": {"Ca": 1.31, "Pd": -1.77, "Pt": -1.69}, "mean_basin_volumes_Å3": {"Ca": 15.1, "Pd": 39.6, "Pt": 31.7}}, "structure": {"cell": {"a": 4.937, "c": 24.362}, "sites": [["Ca", "6c", 0, 0, 0.1233], ["Ca", "6c", 0, 0, 0.3734], ["Pd", "6c", 0, 0, 0.2511], ["Pt", "3a", 0, 0, 0]], "relaxed_in": "r²SCAN", "starting_structure": "a calculated one from the Alexandria database"}, "ground_state": {"method": "r²SCAN", "program": "our DFT code", "energy_above_hull_meV_per_atom": 53, "magnetic_order": "none"}, "run_times": {"this_property": ["Our DFT code, r²SCAN single point with Bader charges (7 atoms, 500 k-points): 16 s on 4 vCPUs (Intel Xeon)."]}}